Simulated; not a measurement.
{"formula": "LaNiPdAl5", "space_group": "Imm2", "property": "relaxed structure and formation energy", "method": {"name": "r²SCAN", "program": "dft", "known_error": "On alloys and other crystals with few anions or none in our tests, it missed measured formation enthalpies by 0.05 eV per atom and volumes by 1.5% on average. Its competing phases and elements may have used any of our builds. Put on one zero, their energies agreed within 0.13 meV per atom in nine of ten, but about one magnetic run in fifty ended in another state."}, "notes": ["A learned potential took the relaxation's first steps, and DFT finished it. No distortion of lower symmetry was looked for, except any that an order of spins or orbitals brings, so the crystal may be unstable against one.", "The hull is built from a list of measured and predicted phases of these elements, in the same method. Most of those were relaxed by a learned potential and then loosely by DFT, which in a few left the potential's cell as it was.", "In our tests the cohesive energies of 22 transition metals missed by 0.4 eV per atom on average, and a compound carries its elements' errors in proportion.", "The states at the Fermi level are averaged over about 0.1 eV.", "A label such as Al1 counts that element's sites, in the structure's order.", "Our list of phases has no other structure of this formula, so none was compared."], "structure": {"cell": {"a": 4.069, "b": 7.15, "c": 9.798}, "sites": [["La", "2a", 0, 0, 0], ["Ni", "2b", 0, 0.5, 0.2449], ["Pd", "2b", 0, 0.5, 0.7693], ["Al", "2b", 0, 0.5, 0.0131], ["Al", "4d", 0, 0.1829, 0.6642], ["Al", "4d", 0, 0.1951, 0.3506]], "relaxed_in": "r²SCAN", "before_relaxation": {"source": "a calculated one from the Open Quantum Materials Database", "space_group": "Imm2", "cell": {"a": 4.083, "b": 7.202, "c": 9.798}, "sites": [["La", "2a", 0, 0, 0], ["Ni", "2b", 0, 0.5, 0.247], ["Pd", "2b", 0, 0.5, 0.7671], ["Al", "2b", 0, 0.5, 0.0129], ["Al", "4d", 0, 0.1833, 0.6619], ["Al", "4d", 0, 0.1952, 0.3532]]}}, "values": {"formation_energy_eV_per_atom": -0.691, "energy_above_hull_meV_per_atom": 4, "cohesive_energy_eV_per_atom": 4.52, "band_gap_eV": 0.0, "states_at_fermi_level_per_eV_per_atom": 0.3, "unenhanced_sommerfeld_coefficient_mJ_per_K2_per_mol_of_atoms": 0.72, "density_g_per_cm3": 5.11, "volume_Å3_per_atom": 17.81, "magnetic_order": "none", "dimensions_of_bonding": 3, "is_polar": true, "nearest_neighbours_Å": {"Ni–Al": 2.27, "Pd–Al": 2.39, "La–Ni": 3.22}, "neighbours": {"La": "2 Ni at 3.22 Å, 14 Al at 3.32 to 3.71 Å and 2 Pd at 3.33 Å", "Ni": "7 Al (1 at 2.27, 2 at 2.41 and 4 at 2.54 Å) and 2 La at 3.22 Å", "Pd": "7 Al (1 at 2.39, 2 at 2.49 and 4 at 2.59 Å) and 2 La at 3.33 Å", "Al1": "1 Ni at 2.27 Å, 1 Pd at 2.39 Å (Ni–Al–Pd 180°), 8 Al (4 at 2.84 and 4 at 2.94 Å) and 2 La at 3.58 Å", "Al2": "1 Pd at 2.49 Å, 2 Ni at 2.54 Å, 6 Al at 2.62 to 3.07 Å and 3 La (2 at 3.44 and 1 at 3.54 Å)", "Al3": "1 Ni at 2.41 Å, 2 Pd at 2.59 Å, 6 Al at 2.79 to 3.07 Å and 3 La (2 at 3.32 and 1 at 3.71 Å)"}, "lowest_mixture_of_other_formulas": [{"formula": "LaNi2Al5", "space_group": "Immm", "share_of_atoms": 0.5, "formation_energy_eV_per_atom": -0.636, "structure_is_from": "the Materials Project"}, {"formula": "LaPd2Al5", "space_group": "Immm", "share_of_atoms": 0.5, "formation_energy_eV_per_atom": -0.754, "structure_is_by_analogy": true}], "energy_above_that_mixture_meV_per_atom": 4}, "notes_on_the_results": {"notes": ["The formation energy is relative to double hcp La, ferromagnetic fcc Ni, fcc Pd (ferromagnetic in r²SCAN, unlike the real metal; the moments lower that metal by about 10 meV per Pd atom) and fcc Al.", "No lower state came from starting with parallel or opposed spins."]}, "run_times": {"relaxation_and_ground_state": ["The learned potential PET-OMat, first guess at the structure, which DFT may not use (8 atoms): 13 s on 4 vCPUs (Intel Xeon).", "r²SCAN single point, 8 runs (8 atoms): from 9 s (288 k-points, light settings) to 21 s (288 k-points, spin-polarised, light settings) on 4 vCPUs (AMD EPYC), summing to 1.8 min.", "r²SCAN single point, 4 runs (16 atoms, spin-polarised, light settings): from 14 s (144 k-points) to 22 s (160 k-points) on 16 vCPUs (AMD EPYC), summing to 71 s.", "r²SCAN relaxation (8 atoms, 288 k-points, 6 steps): 11 s on 16 vCPUs (AMD EPYC).", "r²SCAN single point with band energies (8 atoms, 320 k-points, bands at 244 k-points): 13 s on 16 vCPUs (AMD EPYC).", "Together these used 34 vCPU-minutes."]}}